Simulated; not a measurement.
{"step": "CH3CH(CH3)OH* → CH3CH(CH3)O* + H*", "covered_by": "CO*, 10 in the cell, or 9.9 a nm²", "face": "Rh(111)", "about": "Part of a network of reactions for the thermal atomic layer deposition of Rh on itself. The slab was cut from the crystal at rev-vdW-DF2's lattice (a = 3.811 Å), and is 6.6 Å thick, with its lowest 50% of atoms held. In rev-vdW-DF2's tests of this slab with Cl, CO and an adatom, a finer k-mesh than the energies' moved an energy of adsorption by up to 0.01 eV (0.6%), a wider cell (where the site was the same) by 0.04 eV (2.1%), and more held layers by 0.06 eV (3.0%), where the percentages are of those energies' mean size. The clean slab has no moment in rev-vdW-DF2, but r²SCAN+rVV10 has a magnetic state that is 3 meV an atom lower, which isn't used.", "method": "Plane-wave PAW DFT in our DFT code. rev-vdW-DF2 made the structures and vibrations, from starts that learned potentials proposed, and r²SCAN+rVV10, optB88-vdW and RPBE are single points on those structures. optB88-vdW is close kin to rev-vdW-DF2, so their agreement shows little. RPBE has no dispersion, so it binds large fragments too weakly, to the slab and to each other. A star marks what is adsorbed. Energies are electronic, with no zero-point energy unless they say so. PET-MAD ran with D3 dispersion. The slab is Rh64, with its lowest 32 atoms held, in a cell of 1.01 nm² by 25 Å, with a dipole correction. Its k-mesh is 2×2 shifted for structures and 3×3 shifted for energies, which are extrapolated from a Gaussian smearing of 0.2 eV. Each energy had a search for lower electronic states. rev-vdW-DF2's also tested for a magnet, and the other methods have spin only where it found one. In a bond or a structure the slab's atoms are marked (s) and the layer's (l), and z is from the slab's highest atom under the layer alone. Atoms count as bonded within 1.22 times the sum of their covalent radii plus 0.1 Å, and hollows of different stacking aren't told apart. Wavenumbers are with the slab held still, so by the reduced mass the stretch of a bond to one of its atoms is too low, by up to about half where that atom is much the lighter. The layer is held still too, so the stretch of a heavy atom's bond to one of its light atoms can be several times too low. The layer's copies are spectators, and whatever the equation names is added to them. Every structure has that same count, which stay whole on the slab but are arranged anew, and its energy is taken against the layer alone, as its own search arranged it, which needn't be the lowest way. What is added can squeeze the spectators into the rest of a small cell, which can cost more than on a wide face at this coverage. Only a metal atom that is added, bare or in a complex, may bond to spectators, and not if one of its ligands is their like. Any other bond to one counts as another species, and so as another step. Whether such a layer would form, or last at a process's temperature, isn't tested here. Each reactant and product is at its lowest found, in a cell of its own with the whole layer.", "the_layer_alone_in_rev-vdW-DF2": {"copies_by_their_bonds": {"C to 3 Rh": 6, "C to 2 Rh": 2, "C to 1 Rh": 2}}, "search": "The learned potential PET-MAD began 18 scans and 40 guesses with the bonds half made, tried tops in 96 further arrangements of the spectators, and refined the lowest. DFT tried 3 of its lowest paths, and a lower one may exist. Moves between sites, of the spectators too, are taken to be faster than the step.", "known_errors": ["Against 15 barriers of small molecules on Ru, Rh, Ir and NiAl, derived from measurements (three are those of functionals that match molecular beams, one of them RPBE), the mean absolute error was 0.41 eV (46% of the mean size) in rev-vdW-DF2, 0.50 (55%) in r²SCAN+rVV10, 0.35 (39%) in optB88-vdW and 0.16 (18%) in RPBE. On average rev-vdW-DF2 put the 7 from the gas 0.56 eV (77%) too low, the 5 splittings on the surface 0.29 eV (31%) too low and the 3 recombinations 0.28 eV (22%) too high. In rev-vdW-DF2, 29 differences between them of over 0.2 eV (0.87 on average) were 58% off, and 86% had the right sign. So rev-vdW-DF2 missed our pass mark (0.2 eV and 25%, with differences under 50% off and 85% right in sign). RPBE met it. Trends between faces are barely tested. No measured case had a halogen, a precursor or a large ligand, or was on Mo or a silicide.", "That check is of clean faces. Among spectators only two values were checked, water's binding among O on Ru and CO's barrier to burning among O on Rh (with 0.44 of a layer, against the measured 0.5), and the mean absolute error was 0.18 eV (20% of the mean size) in rev-vdW-DF2, 0.33 (37%) in r²SCAN+rVV10, 0.18 (21%) in optB88-vdW and 0.27 (30%) in RPBE. These are too few for a pass.", "A lower arrangement may exist. A fragment that is no step's reactant has seldom had such a start.", "Of 161 random states and tops on covered faces, a search twice as long from another seed found one lower by over 0.1 eV for 29 (18%), by 1.12 eV at most, and only a higher one for 25. It found one for 1 of the 2 that had none.", "In 14 random cases with no spin in the narrower cells, VASP's r²SCAN+rVV10 gave the saddles' heights over their two ends within 0.008 eV of this program's on average (1.0% of their mean size), and 0.04 eV at worst."], "outcome": "The top is a saddle that was converged on DFT's forces, with a negative curvature along its mode. DFT relaxations from its two sides gave the structures before and after it. Those could stop at 0.05 eV/Å, so either may be a shelf and no true minimum.", "top_above_the_reactants_eV": {"covered": {"rev-vdW-DF2": 1.41, "r²SCAN+rVV10": 1.45, "optB88-vdW": 1.44}, "clean": {"rev-vdW-DF2": 0.79, "r²SCAN+rVV10": 0.83, "optB88-vdW": 0.84, "RPBE": 0.97}}, "top_above_the_free_molecule_eV": {"covered": {"rev-vdW-DF2": 0.69, "r²SCAN+rVV10": 0.42, "optB88-vdW": 0.55, "RPBE": 2.51, "range": "2.09 eV, 200% of their mean size (0.27 eV without RPBE)", "signs": "agree"}, "clean": {"rev-vdW-DF2": -0.03, "r²SCAN+rVV10": -0.2, "optB88-vdW": -0.06, "RPBE": 1.02}}, "rise_of_the_top_from_the_clean_face_eV": {"rev-vdW-DF2": 0.72, "r²SCAN+rVV10": 0.61, "optB88-vdW": 0.61, "RPBE": 1.49, "range": "0.88 eV, 103% of their mean size (0.11 eV without RPBE)", "signs": "agree"}, "rates": {"about": "By transition-state theory, at kT/h over the highest in free energy of the top and the two sides, with no tunnelling, diffusion or count of equivalent paths. Where two fragments meet, a constant is per site, and is to be multiplied by both coverages. The adsorbate's atoms vibrate harmonically on a rigid slab, with imaginary modes and those under 50 cm⁻¹ raised to that, which understates the entropy of what is loosely bound. They leave out the layer's own vibrations and the entropy of its arrangements. The products apart have no energy here, so no rise to them is counted.", "°C": [200, 300, 400], "forward": {"rev-vdW-DF2_zero_point_change_to_the_top_eV": -0.15, "rev-vdW-DF2_prefactor_over_the_top_at_300_°C_per_s": "3.2e+12", "log10_rate_constant_per_s": {"rev-vdW-DF2": [-0.9, 1.5, 3.1], "r²SCAN+rVV10": [-1.4, 1.1, 2.8], "optB88-vdW": [-1.3, 1.2, 2.9], "RPBE": [-3.9, -1.0, 1.0], "range": [3.0, 2.5, 2.1], "range_without_RPBE": [0.5, 0.4, 0.3]}}, "from_the_gas": {"about": "Of an ideal gas that is trapped at every collision, and then either leaves or takes this step, on 15 sites a nm². It assumes a free way to where the path begins, which may be a ready hole in the layer, so the real chance may be orders of magnitude lower.", "collisions_per_site_and_s_at_10_Pa": [10000.0, 9500.0, 8700.0], "log10_chance_per_collision_if_the_way_in_is_free": {"rev-vdW-DF2": [-11.9, -10.7, -9.8], "r²SCAN+rVV10": [-9.1, -8.3, -7.7], "optB88-vdW": [-10.5, -9.5, -8.8], "RPBE": [-31.4, -26.8, -23.5], "range": [22.3, 18.5, 15.8], "range_without_RPBE": [2.8, 2.4, 2.1]}}}, "in_rev-vdW-DF2": {"apart": {"CH3CH(CH3)OH*": "O to 1 Rh", "H*": "H to 3 Rh"}, "along_the_path": {"before": {"eV_against_the_top_on_the_structures_mesh": -1.17, "parting_O11–H12_Å": 0.98, "bonded": "no bond to the slab"}, "top": {"eV_against_the_top_on_the_structures_mesh": 0.0, "parting_O11–H12_Å": 1.84, "bonded": "O to 2 Rh; H to 1 Rh"}, "after": {"eV_against_the_top_on_the_structures_mesh": -0.4, "parting_O11–H12_Å": 2.77, "bonded": "O to 3 Rh; H to 3 Rh"}}, "at_the_top": {"bonds_to_the_slab_Å": {"O11–Rh(s)": [2.12, 2.15], "H12–Rh(s)": [1.56]}, "own_bonds_Å": {"C1–C5": 1.52, "C5–C7": 1.52, "C5–O11": 1.46}, "bader_charge_e": -0.14, "bader_charges_e": {"C1": 0.02, "C5": 0.41, "C7": 0.02, "O11": -0.91}, "work_function_eV": {"the_layer_alone": 7.07, "with_it": 6.26}, "wavenumbers_cm-1": "122i 75 137 167 173 207 239 297 354 380 386 523 634 749 863 906 914 1051 1117 1137 1283 1315 1341 1361 1406 1432 1435 1452 1942 2927 2961 2986 2997 3019 3068 3083", "to_the_nearest_spectators_Å": ["H6–O(l) 1.95", "H12–C(l) 2.24", "H9–O(l) 2.26"], "structure_Å": "C1 0.00 0.00 3.31; H2 0.70 0.83 3.39; H3 0.33 -0.68 2.50; H4 0.04 -0.58 4.25; C5 -1.42 0.46 3.06; H6 -2.10 -0.38 3.22; C7 -1.91 1.59 3.96; H8 -1.90 1.20 5.00; H9 -1.27 2.47 3.92; H10 -2.94 1.87 3.73; O11 -1.63 0.78 1.65; H12 -3.13 1.77 1.26; Rh(s) -2.36 -0.29 -0.03; Rh(s) -1.03 2.02 -0.01; Rh(s) -3.76 2.06 -0.14; O(l) -2.48 -2.14 2.48; C(l) -5.10 2.84 1.29; O(l) 0.40 2.99 2.49"}}, "notes": ["In RPBE the reactant lies above the free molecule at this structure, so barriers and rates from that state mean little there."], "run_times": ["a search for a fragment's layers with the learned potential PET-MAD (104 atoms): 1,546 s on 16 vCPUs (AMD EPYC).", "anneals by molecular dynamics, and relaxations with a learned potential, and not DFT (84 atoms): 80 s on one shared H100.", "relaxations with a learned potential, and not DFT (84 atoms): 2 s on one shared H100.", "rev-vdW-DF2 relaxation of a slab in our DFT code, 4 runs (84 atoms): 51 to 101 s each on 16 vCPUs (AMD EPYC).", "rev-vdW-DF2 single point on a slab in our DFT code, with a search for lower electronic states, 3 runs (84 to 96 atoms): 80 to 472 s each on 16 vCPUs (AMD EPYC, Intel Xeon).", "a search for a fragment's poses with the learned potential PET-MAD (76 atoms): 473 s on 16 vCPUs (AMD EPYC).", "a search for a step's saddles with the learned potential PET-MAD, 2 runs (76 to 96 atoms): 911 to 1,020 s each on 16 vCPUs (AMD EPYC).", "a search for a fragment's poses among spectators with the learned potential PET-MAD (96 atoms): 441 s on 16 vCPUs (AMD EPYC).", "rev-vdW-DF2 search for a saddle and its ends in our DFT code, with the learned potential PET-MAD choosing the steps (96 atoms): 2,008 s on 16 vCPUs (Intel Xeon).", "r²SCAN+rVV10 single point on a slab in our DFT code, with a search for lower electronic states, 2 runs (84 to 96 atoms): 171 to 689 s each on 16 vCPUs (AMD EPYC, Intel Xeon).", "optB88-vdW single point on a slab in our DFT code, with a search for lower electronic states, 2 runs (84 to 96 atoms): 48 to 91 s each on 16 vCPUs (AMD EPYC).", "RPBE single point on a slab in our DFT code, with a search for lower electronic states, 2 runs (84 to 96 atoms): 43 to 135 s each on 16 vCPUs (AMD EPYC, Intel Xeon).", "rev-vdW-DF2 force constants of an adsorbate by finite differences in our DFT code, 2 runs (96 atoms): 933 to 1,057 s each on 16 vCPUs (AMD EPYC, Intel Xeon)."]}